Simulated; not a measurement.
{"material": "Mg₂La on InP(001)", "family": "metallic compounds on III–V and II–VI semiconductors", "design": {"semiconductor": "InP", "face": "(001)", "contact": "Mg2La"}, "name": "Mg₂La on InP(001)", "semiconductor": "InP", "semiconductor_face": "(001)", "contact": "Mg2La", "contact_structure": "relaxed from COD 2206344", "contact_space_group": "Fd-3m", "spin": "none, so any magnetic order is left out", "terminating_element": null, "segregated_element": null, "method": "Periodic cells of alternating semiconductor and contact, each with two interfaces and its own orientation of the contact, which takes the strain. The learned potential PET-MAD chose each cell's endings and arrangement. Our DFT code then relaxed all but the semiconductor's middle in r²SCAN (PAW, 480 eV). A barrier joins r²SCAN's Fermi level to the bulk's HSE06 band edges through the electrostatic potential in that middle, with spin–orbit coupling in the valence edge. It and the interface energy are means of the cell's two interfaces. The interface energy is against the bulk semiconductor and the strained contact, whose strain energy is the learned potential's, at the chemical potentials given, which are in the middle of any range that is left free, and against the pure element for any added atoms. That with no reservoir has each cell at the potentials that favour it least, of those that the two crystals allow. A relaxation has settled once its forces are under 0.12 eV/Å and the next step promises under 0.03 eV, or once they are under 0.35 eV/Å and two steps have gained under 0.03 eV.", "check_against_measurements": {"summary": "This method failed its comparison with measurements on such contacts. Against 47 published barriers of cleanly laid contacts on III–V crystals, nearly all pure metals and two on an antimony-covered face, it was 0.30 eV off (root mean square), and 0.19 eV too low on average. The difference between two contacts on one crystal was 0.22 eV off, which is worse than the 0.17 eV of predicting none, though the difference between two semiconductors under one metal did beat that. These compounds, the ordered alloys and interface energies are unchecked. So these values are this method's, and aren't known to be a real contact's.", "properties": {}}, "notes": ["every interface is clean and at 0 K; the search lets the outer 3 to 4 Å of each crystal mix, which for a reactive metal can take up most or all of the contact, as that may be only 11 Å thick", "the search is short and can miss the lowest arrangement, and the barriers have no image lowering or band bending", "the k-mesh is shifted to leave out the zone's centre, so states at a band's very edge aren't sampled; a negative barrier means that the Fermi level lies in the band, and its size is rough", "VASP supplied the band edges' small steps from the k-mesh to the true extrema, and the spin–orbit shift"], "caution": "Some of these results are doubtful; see the notes after them.", "electron_barrier_eV": 0.05, "hole_barrier_eV": 1.29, "hse06_band_gap_eV": 1.34, "interface_energy_J_per_m2": -1.61, "interface_energy_with_no_reservoir_J_per_m2": -1.29, "values_are": "means over the cells", "cells_without_a_result": 0, "barrier_standard_error_eV": 0.21, "barrier_standard_error_is": "from the difference between a cell's two interfaces", "chemical_potentials_against_the_elements_eV": {"In": -0.38, "P": -0.38, "Mg": -0.12, "La": -0.23}, "cells": [{"contact_face": "(110)", "contact_strains_percent": [0.7, -5.1], "area_angstrom2": 104.6, "formula": "In48La20Mg34P57", "electron_barrier_eV": -0.15, "hole_barrier_eV": 1.48, "interface_energy_J_per_m2": -1.55, "k_mesh": [4, 2, 1], "largest_force_eV_per_angstrom": 0.048, "relaxation_settled": true, "thickest_mixed_layer_angstrom": 5.0, "contact_atoms": 54, "contact_atoms_over_3.6_angstrom_from_the_semiconductors": 14, "structure_from_the_learned_potential": {"lattice_angstrom": [[8.349, 0.0, 0.0], [0.0, 12.523, 0.0], [-2.247, -4.467, 39.059]], "species": ["La", "Mg", "La", "Mg", "Mg", "La", "La", "Mg", "Mg", "Mg", "Mg", "P", "Mg", "P", "P", "P", "P", "La", "La", "Mg", "Mg", "La", "P", "P", "La", "La", "In", "Mg", "In", "In", "In", "In", "In", "P", "P", "P", "P", "P", "P", "In", "In", "In", "In", "In", "In", "P", "P", "P", "P", "P", "P", "In", "In", "In", "In", "In", "In", "P", "P", "P", "P", "P", "P", "In", "In", "In", "In", "In", "In", "P", "P", "P", "P", "P", "P", "In", "In", "In", "In", "In", "In", "P", "P", "P", "P", "P", "P", "In", "In", "In", "In", "In", "In", "P", "P", "P", "P", "P", "P", "In", "In", "In", "In", "In", "In", "P", "P", "P", "P", "P", "P", "In", "La", "In", "In", "In", "In", "Mg", "P", "La", "La", "In", "P", "Mg", "Mg", "Mg", "Mg", "P", "P", "P", "Mg", "P", "Mg", "P", "P", "La", "La", "Mg", "Mg", "Mg", "La", "Mg", "La", "Mg", "Mg", "Mg", "Mg", "Mg", "Mg", "La", "La", "Mg", "Mg", "La", "La", "Mg", "Mg", "Mg", "Mg"], "cartesian_positions_angstrom": [[7.894, 5.282, -17.185], [5.23, 9.937, -17.078], [-0.027, 11.466, -16.875], [5.036, 6.925, -16.973], [5.283, 0.45, -16.694], [1.972, 8.212, -16.688], [2.249, 1.96, -16.387], [5.166, 3.744, -16.427], [2.947, 10.939, -15.454], [7.27, 8.224, -15.241], [7.586, 1.893, -14.858], [4.534, 8.749, -14.831], [1.456, 5.299, -14.673], [3.946, 0.367, -14.427], [3.443, 3.769, -14.509], [7.26, 4.456, -14.415], [0.555, 10.042, -14.282], [6.097, 11.214, -13.555], [4.767, 6.056, -13.548], [4.874, 2.266, -13.047], [2.639, 8.998, -13.093], [1.569, 0.035, -12.86], [1.762, 6.638, -12.54], [7.263, 1.299, -12.241], [8.279, 4.085, -11.638], [8.332, 8.486, -11.181], [2.662, 2.211, -10.679], [7.925, 12.035, -10.421], [5.9, 6.225, -10.462], [2.69, 10.441, -10.454], [5.579, 10.35, -10.378], [3.022, 6.306, -10.322], [5.559, 1.961, -10.153], [1.982, 0.088, -9.088], [2.154, 4.206, -9.032], [2.094, 8.356, -8.939], [6.403, 4.115, -8.953], [6.282, 8.297, -8.89], [6.114, 12.442, -8.689], [3.955, 12.52, -7.33], [4.231, 4.171, -7.455], [4.178, 8.342, -7.375], [-0.021, 12.555, -7.322], [0.11, 4.183, -7.434], [0.015, 8.343, -7.382], [4.159, 2.113, -5.924], [4.181, 6.236, -5.935], [4.149, 10.42, -5.906], [0.018, 2.129, -5.913], [0.015, 6.25, -5.931], [0.011, 10.432, -5.915], [6.262, 10.436, -4.428], [6.262, 2.087, -4.428], [6.262, 6.262, -4.428], [2.087, 10.436, -4.428], [2.087, 2.087, -4.428], [2.087, 6.262, -4.428], [6.262, 0.0, -2.952], [6.262, 4.174, -2.952], [6.262, 8.349, -2.952], [2.087, 0.0, -2.952], [2.087, 4.174, -2.952], [2.087, 8.349, -2.952], [0.0, 8.349, -1.476], [0.0, 12.524, -1.476], [0.0, 4.174, -1.476], [4.174, 8.349, -1.476], [4.174, 12.524, -1.476], [4.174, 4.174, -1.476], [0.0, 10.436, 0.0], [0.0, 2.087, 0.0], [0.0, 6.262, 0.0], [4.174, 10.436, 0.0], [4.174, 2.087, 0.0], [4.174, 6.262, 0.0], [2.087, 6.262, 1.476], [2.087, 10.436, 1.476], [2.087, 2.087, 1.476], [6.262, 6.262, 1.476], [6.262, 10.436, 1.476], [6.262, 2.087, 1.476], [2.087, 8.349, 2.952], [2.087, 0.0, 2.952], [2.087, 4.174, 2.952], [6.262, 8.349, 2.952], [6.262, 0.0, 2.952], [6.262, 4.174, 2.952], [4.174, 4.174, 4.428], [4.174, 8.349, 4.428], [4.174, 12.524, 4.428], [0.0, 4.174, 4.428], [0.0, 8.349, 4.428], [0.0, 0.0, 4.428], [4.16, 6.274, 5.918], [4.155, 10.4, 5.924], [4.124, 2.112, 5.858], [0.036, 6.274, 5.951], [0.035, 10.41, 5.946], [0.004, 2.092, 5.926], [6.196, 2.059, 7.296], [6.238, 6.411, 7.328], [6.259, 10.306, 7.36], [2.103, 2.16, 7.395], [2.146, 6.235, 7.443], [2.107, 10.394, 7.478], [6.172, 12.424, 8.73], [6.128, 4.233, 8.721], [2.275, 0.078, 8.855], [2.045, 8.288, 9.071], [1.914, 4.164, 9.075], [6.317, 8.353, 9.102], [8.301, 0.438, 9.946], [8.264, 6.418, 10.148], [4.18, 4.666, 10.328], [7.797, 3.238, 10.369], [4.222, 7.629, 10.555], [4.314, 12.272, 10.509], [2.105, 9.659, 11.273], [0.65, 11.595, 11.917], [1.9, 2.295, 11.995], [6.752, 9.788, 12.02], [5.234, 2.056, 12.258], [7.09, 7.014, 12.768], [7.597, 4.528, 12.977], [4.176, 5.107, 13.154], [3.756, 11.215, 13.184], [4.021, 8.222, 13.405], [7.569, 2.023, 13.63], [1.792, 4.575, 13.925], [1.864, 9.54, 14.051], [0.954, 7.066, 14.127], [3.339, 0.908, 14.194], [0.768, 12.604, 14.228], [5.574, 10.084, 14.786], [5.431, 4.177, 15.191], [6.117, 7.017, 15.619], [5.904, 0.792, 15.61], [2.976, 2.644, 15.904], [3.097, 5.591, 15.991], [2.893, 11.652, 16.165], [8.239, 3.82, 16.081], [3.024, 8.568, 16.199], [8.209, 9.97, 16.108], [5.059, 10.173, 17.565], [4.966, 3.896, 17.681], [0.806, 6.978, 17.531], [0.772, 0.681, 17.488], [7.12, 8.594, 19.166], [7.058, 2.254, 19.071], [1.802, 3.827, 19.041], [1.997, 10.196, 19.321], [7.096, 11.66, 19.152], [7.094, 5.452, 19.129], [3.935, 7.1, 19.161], [3.873, 0.714, 19.322], [0.652, 0.712, 20.906], [0.818, 7.006, 20.675], [5.069, 10.128, 20.87], [5.022, 3.895, 20.652]]}, "structure_relaxed_in_r2scan": {"lattice_angstrom": [[8.349, 0.0, 0.0], [0.0, 12.523, 0.0], [-2.177, -4.47, 39.194]], "species": ["La", "Mg", "La", "Mg", "Mg", "La", "La", "Mg", "Mg", "Mg", "Mg", "P", "Mg", "P", "P", "P", "P", "La", "La", "Mg", "Mg", "La", "P", "P", "La", "La", "In", "Mg", "In", "In", "In", "In", "In", "P", "P", "P", "P", "P", "P", "In", "In", "In", "In", "In", "In", "P", "P", "P", "P", "P", "P", "In", "In", "In", "In", "In", "In", "P", "P", "P", "P", "P", "P", "In", "In", "In", "In", "In", "In", "P", "P", "P", "P", "P", "P", "In", "In", "In", "In", "In", "In", "P", "P", "P", "P", "P", "P", "In", "In", "In", "In", "In", "In", "P", "P", "P", "P", "P", "P", "In", "In", "In", "In", "In", "In", "P", "P", "P", "P", "P", "P", "In", "La", "In", "In", "In", "In", "Mg", "P", "La", "La", "In", "P", "Mg", "Mg", "Mg", "Mg", "P", "P", "P", "Mg", "P", "Mg", "P", "P", "La", "La", "Mg", "Mg", "Mg", "La", "Mg", "La", "Mg", "Mg", "Mg", "Mg", "Mg", "Mg", "La", "La", "Mg", "Mg", "La", "La", "Mg", "Mg", "Mg", "Mg"], "cartesian_positions_angstrom": [[7.881, 5.256, -17.193], [5.234, 9.938, -17.109], [-0.01, 11.524, -16.865], [5.016, 6.928, -16.976], [5.243, 0.448, -16.776], [1.957, 8.261, -16.841], [2.189, 1.933, -16.411], [5.101, 3.751, -16.464], [2.972, 10.953, -15.507], [7.266, 8.159, -15.269], [7.442, 1.923, -14.889], [4.483, 8.764, -14.912], [1.464, 5.404, -14.694], [3.99, 0.411, -14.506], [3.402, 3.776, -14.516], [7.308, 4.504, -14.433], [0.44, 9.969, -14.242], [6.07, 11.168, -13.586], [4.774, 6.049, -13.574], [4.744, 2.262, -12.985], [2.601, 8.962, -13.181], [1.473, 0.041, -13.037], [1.761, 6.618, -12.5], [7.208, 1.347, -12.252], [8.314, 4.108, -11.665], [8.302, 8.562, -11.245], [2.609, 2.104, -10.61], [7.962, 12.074, -10.458], [5.911, 6.242, -10.471], [2.624, 10.517, -10.491], [5.529, 10.368, -10.374], [3.011, 6.284, -10.282], [5.554, 1.917, -10.136], [2.036, 0.068, -8.936], [2.157, 4.165, -9.012], [2.096, 8.385, -8.967], [6.378, 4.115, -8.974], [6.275, 8.314, -8.883], [6.148, 12.407, -8.67], [4.0, 12.522, -7.271], [4.232, 4.174, -7.457], [4.165, 8.358, -7.397], [0.003, 12.552, -7.299], [0.091, 4.178, -7.449], [0.026, 8.336, -7.396], [4.171, 2.129, -5.894], [4.181, 6.249, -5.933], [4.161, 10.408, -5.875], [0.011, 2.134, -5.894], [0.013, 6.246, -5.926], [0.009, 10.419, -5.901], [6.262, 10.436, -4.428], [6.262, 2.087, -4.428], [6.262, 6.262, -4.428], [2.087, 10.436, -4.428], [2.087, 2.087, -4.428], [2.087, 6.262, -4.428], [6.262, 0.0, -2.952], [6.262, 4.174, -2.952], [6.262, 8.349, -2.952], [2.087, 0.0, -2.952], [2.087, 4.174, -2.952], [2.087, 8.349, -2.952], [0.0, 8.349, -1.476], [0.0, 12.524, -1.476], [0.0, 4.174, -1.476], [4.174, 8.349, -1.476], [4.174, 12.524, -1.476], [4.174, 4.174, -1.476], [0.0, 10.436, 0.0], [0.0, 2.087, 0.0], [0.0, 6.262, 0.0], [4.174, 10.436, 0.0], [4.174, 2.087, 0.0], [4.174, 6.262, 0.0], [2.087, 6.262, 1.476], [2.087, 10.436, 1.476], [2.087, 2.087, 1.476], [6.262, 6.262, 1.476], [6.262, 10.436, 1.476], [6.262, 2.087, 1.476], [2.087, 8.349, 2.952], [2.087, 0.0, 2.952], [2.087, 4.174, 2.952], [6.262, 8.349, 2.952], [6.262, 0.0, 2.952], [6.262, 4.174, 2.952], [4.174, 4.174, 4.428], [4.174, 8.349, 4.428], [4.174, 12.524, 4.428], [0.0, 4.174, 4.428], [0.0, 8.349, 4.428], [0.0, 0.0, 4.428], [4.153, 6.277, 5.91], [4.157, 10.407, 5.911], [4.129, 2.108, 5.841], [0.026, 6.274, 5.926], [0.03, 10.422, 5.918], [0.009, 2.094, 5.923], [6.191, 2.08, 7.294], [6.237, 6.398, 7.333], [6.266, 10.332, 7.358], [2.124, 2.165, 7.403], [2.127, 6.263, 7.442], [2.098, 10.413, 7.465], [6.15, 12.463, 8.715], [6.119, 4.232, 8.73], [2.269, 0.069, 8.845], [2.018, 8.339, 9.054], [1.954, 4.186, 9.042], [6.33, 8.38, 9.059], [8.291, 0.461, 9.917], [8.254, 6.473, 10.162], [4.193, 4.672, 10.404], [7.892, 3.29, 10.3], [4.231, 7.684, 10.502], [4.307, 12.212, 10.524], [2.111, 9.7, 11.273], [0.62, 11.652, 11.932], [1.896, 2.211, 12.033], [6.783, 9.792, 12.077], [5.268, 1.944, 12.278], [7.066, 6.976, 12.762], [7.566, 4.48, 12.968], [4.145, 5.11, 13.202], [3.706, 11.156, 13.251], [4.018, 8.152, 13.384], [7.547, 2.003, 13.689], [1.76, 4.49, 13.949], [1.8, 9.451, 13.961], [0.971, 7.003, 14.084], [3.348, 0.857, 14.225], [0.758, 12.58, 14.3], [5.511, 10.055, 14.813], [5.382, 4.182, 15.203], [6.156, 6.988, 15.658], [5.9, 0.757, 15.707], [2.955, 2.618, 15.922], [3.091, 5.561, 16.003], [2.896, 11.682, 16.267], [8.222, 3.859, 16.11], [3.038, 8.578, 16.15], [8.224, 9.915, 16.124], [5.086, 10.122, 17.609], [5.007, 3.871, 17.7], [0.843, 6.968, 17.607], [0.753, 0.7, 17.536], [7.142, 8.569, 19.207], [7.062, 2.249, 19.125], [1.848, 3.809, 19.107], [2.016, 10.189, 19.369], [7.094, 11.658, 19.196], [7.107, 5.461, 19.173], [3.906, 7.052, 19.175], [3.857, 0.711, 19.421], [0.681, 0.687, 20.953], [0.835, 6.971, 20.718], [5.077, 10.108, 20.904], [5.049, 3.902, 20.698]]}}, {"contact_face": "(100)", "contact_strains_percent": [-5.1, -5.1], "area_angstrom2": 69.7, "formula": "In32La16Mg20P36", "electron_barrier_eV": 0.0, "hole_barrier_eV": 1.33, "interface_energy_J_per_m2": -1.63, "k_mesh": [4, 4, 1], "largest_force_eV_per_angstrom": 0.044, "relaxation_settled": true, "thickest_mixed_layer_angstrom": 2.2, "contact_atoms": 36, "contact_atoms_over_3.6_angstrom_from_the_semiconductors": 16, "structure_from_the_learned_potential": {"lattice_angstrom": [[8.349, 0.0, 0.0], [0.0, 8.349, 0.0], [-3.056, 0.351, 38.95]], "species": ["La", "La", "Mg", "Mg", "Mg", "Mg", "P", "P", "La", "La", "P", "P", "La", "La", "In", "In", "In", "In", "P", "P", "P", "P", "In", "In", "In", "In", "P", "P", "P", "P", "In", "In", "In", "In", "P", "P", "P", "P", "In", "In", "In", "In", "P", "P", "P", "P", "In", "In", "In", "In", "P", "P", "P", "P", "In", "In", "In", "In", "P", "P", "P", "P", "In", "In", "In", "In", "P", "P", "P", "P", "In", "In", "In", "In", "La", "La", "P", "P", "La", "La", "P", "P", "Mg", "Mg", "Mg", "Mg", "La", "La", "Mg", "Mg", "Mg", "Mg", "La", "La", "Mg", "Mg", "Mg", "Mg", "La", "La", "Mg", "Mg", "Mg", "Mg"], "cartesian_positions_angstrom": [[5.914, 5.683, -16.334], [1.798, 1.488, -16.236], [4.867, 0.488, -15.133], [2.8, 6.732, -15.067], [0.724, 4.567, -14.86], [7.059, 2.546, -14.826], [6.676, 4.897, -13.774], [1.153, 2.091, -13.551], [7.743, 7.696, -13.379], [3.923, 3.832, -13.212], [5.771, 1.45, -12.799], [1.745, 5.932, -12.716], [3.156, 0.192, -12.189], [8.202, 3.854, -11.543], [5.995, 6.411, -10.647], [2.996, 6.007, -10.255], [5.387, 2.019, -10.175], [2.49, 2.313, -10.116], [6.299, 4.213, -9.035], [2.153, 8.26, -9.025], [6.197, 8.322, -8.879], [2.018, 4.298, -8.663], [4.253, 4.163, -7.344], [4.15, 8.318, -7.364], [-0.139, 4.194, -7.293], [0.02, 8.338, -7.525], [4.183, 6.248, -5.89], [4.179, 2.065, -5.911], [-0.015, 6.318, -5.92], [0.005, 2.041, -5.949], [6.262, 2.087, -4.428], [6.262, 6.262, -4.428], [2.087, 2.087, -4.428], [2.087, 6.262, -4.428], [6.262, 4.174, -2.952], [6.262, 0.0, -2.952], [2.087, 4.174, -2.952], [2.087, 0.0, -2.952], [0.0, 8.349, -1.476], [0.0, 4.174, -1.476], [4.174, 8.349, -1.476], [4.174, 4.174, -1.476], [0.0, 2.087, 0.0], [0.0, 6.262, 0.0], [4.174, 2.087, 0.0], [4.174, 6.262, 0.0], [2.087, 6.262, 1.476], [2.087, 2.087, 1.476], [6.262, 6.262, 1.476], [6.262, 2.087, 1.476], [2.087, 0.0, 2.952], [2.087, 4.174, 2.952], [6.262, 0.0, 2.952], [6.262, 4.174, 2.952], [4.174, 4.174, 4.428], [4.174, 8.349, 4.428], [0.0, 4.174, 4.428], [0.0, 0.0, 4.428], [4.127, 6.253, 5.924], [4.205, 2.09, 5.9], [0.034, 6.258, 5.907], [-0.024, 2.095, 5.959], [6.218, 2.026, 7.453], [6.271, 6.258, 7.277], [2.132, 2.108, 7.339], [2.056, 6.25, 7.455], [2.272, 0.058, 8.841], [6.033, 4.267, 8.853], [6.231, 8.197, 8.964], [1.979, 4.11, 9.027], [0.103, 0.537, 10.032], [8.031, 3.368, 10.17], [4.012, 5.147, 10.305], [4.195, 8.24, 10.704], [7.014, 6.09, 11.492], [2.269, 2.472, 11.818], [0.824, 8.274, 12.595], [4.771, 3.86, 12.634], [6.864, 1.811, 13.118], [2.957, 6.261, 13.286], [0.319, 4.52, 13.34], [5.753, 7.373, 13.672], [6.085, 4.973, 14.691], [8.117, 7.013, 14.718], [3.906, 2.894, 14.921], [1.808, 0.853, 14.932], [0.812, 3.902, 16.08], [4.956, 8.147, 16.218], [6.044, 2.932, 17.059], [1.804, 7.051, 17.085], [8.104, 0.775, 17.15], [3.954, 4.989, 17.113], [7.079, 6.002, 18.291], [2.894, 1.863, 18.196], [6.025, 0.805, 19.412], [1.848, 4.977, 19.383], [8.12, 2.89, 19.396], [3.932, 7.073, 19.406], [0.782, 8.105, 20.575], [5.005, 3.92, 20.488], [1.882, 2.905, 21.644], [6.005, 7.038, 21.697], [3.948, 0.843, 21.706], [8.075, 4.961, 21.736]]}, "structure_relaxed_in_r2scan": {"lattice_angstrom": [[8.349, 0.0, 0.0], [0.0, 8.349, 0.0], [-3.039, 0.402, 39.19]], "species": ["La", "La", "Mg", "Mg", "Mg", "Mg", "P", "P", "La", "La", "P", "P", "La", "La", "In", "In", "In", "In", "P", "P", "P", "P", "In", "In", "In", "In", "P", "P", "P", "P", "In", "In", "In", "In", "P", "P", "P", "P", "In", "In", "In", "In", "P", "P", "P", "P", "In", "In", "In", "In", "P", "P", "P", "P", "In", "In", "In", "In", "P", "P", "P", "P", "In", "In", "In", "In", "P", "P", "P", "P", "In", "In", "In", "In", "La", "La", "P", "P", "La", "La", "P", "P", "Mg", "Mg", "Mg", "Mg", "La", "La", "Mg", "Mg", "Mg", "Mg", "La", "La", "Mg", "Mg", "Mg", "Mg", "La", "La", "Mg", "Mg", "Mg", "Mg"], "cartesian_positions_angstrom": [[5.905, 5.653, -16.313], [1.776, 1.442, -16.228], [4.871, 0.475, -15.181], [2.769, 6.701, -15.126], [0.724, 4.567, -14.902], [7.028, 2.512, -14.864], [6.703, 4.867, -13.78], [1.085, 2.121, -13.613], [7.707, 7.665, -13.353], [3.924, 3.828, -13.314], [5.745, 1.458, -12.796], [1.785, 5.936, -12.74], [3.121, 0.216, -12.283], [8.255, 3.862, -11.536], [6.016, 6.403, -10.627], [3.016, 6.092, -10.224], [5.418, 1.969, -10.162], [2.545, 2.334, -10.154], [6.261, 4.192, -9.03], [2.137, 8.33, -9.007], [6.22, 8.297, -8.835], [2.038, 4.314, -8.7], [4.237, 4.164, -7.352], [4.143, 8.319, -7.369], [-0.127, 4.198, -7.329], [0.031, 8.352, -7.501], [4.183, 6.248, -5.878], [4.173, 2.069, -5.9], [-0.011, 6.312, -5.913], [0.003, 2.063, -5.933], [6.262, 2.087, -4.428], [6.262, 6.262, -4.428], [2.087, 2.087, -4.428], [2.087, 6.262, -4.428], [6.262, 4.174, -2.952], [6.262, 0.0, -2.952], [2.087, 4.174, -2.952], [2.087, 0.0, -2.952], [0.0, 8.349, -1.476], [0.0, 4.174, -1.476], [4.174, 8.349, -1.476], [4.174, 4.174, -1.476], [0.0, 2.087, 0.0], [0.0, 6.262, 0.0], [4.174, 2.087, 0.0], [4.174, 6.262, 0.0], [2.087, 6.262, 1.476], [2.087, 2.087, 1.476], [6.262, 6.262, 1.476], [6.262, 2.087, 1.476], [2.087, 0.0, 2.952], [2.087, 4.174, 2.952], [6.262, 0.0, 2.952], [6.262, 4.174, 2.952], [4.174, 4.174, 4.428], [4.174, 8.349, 4.428], [0.0, 4.174, 4.428], [0.0, 0.0, 4.428], [4.142, 6.246, 5.905], [4.216, 2.087, 5.874], [0.017, 6.249, 5.881], [-0.015, 2.093, 5.946], [6.223, 2.032, 7.454], [6.278, 6.246, 7.306], [2.152, 2.086, 7.342], [2.048, 6.174, 7.416], [2.307, -0.034, 8.743], [6.057, 4.232, 8.851], [6.269, 8.227, 8.949], [2.003, 4.085, 9.011], [0.189, 0.567, 9.959], [8.053, 3.353, 10.187], [4.039, 5.167, 10.281], [4.189, 8.308, 10.642], [7.077, 6.094, 11.448], [2.239, 2.543, 11.907], [0.784, 8.364, 12.56], [4.726, 3.915, 12.664], [6.798, 1.836, 13.137], [2.958, 6.361, 13.255], [0.325, 4.678, 13.438], [5.766, 7.372, 13.62], [6.073, 5.007, 14.7], [8.122, 7.071, 14.721], [3.894, 2.967, 14.96], [1.782, 0.898, 14.953], [0.816, 3.959, 16.072], [4.959, 8.17, 16.156], [6.036, 2.97, 17.126], [1.82, 7.106, 17.12], [8.097, 0.816, 17.178], [3.954, 5.033, 17.181], [7.076, 6.072, 18.416], [2.891, 1.888, 18.384], [6.017, 0.829, 19.505], [1.845, 5.011, 19.493], [8.102, 2.931, 19.491], [3.928, 7.094, 19.505], [0.797, 8.146, 20.59], [4.97, 3.93, 20.56], [1.872, 2.93, 21.81], [5.999, 7.056, 21.833], [3.945, 0.857, 21.878], [8.065, 4.983, 21.878]]}}, {"contact_face": "(100)", "contact_strains_percent": [6.2, 6.2], "area_angstrom2": 87.1, "formula": "In40La15Mg23P47", "electron_barrier_eV": 0.29, "hole_barrier_eV": 1.05, "interface_energy_J_per_m2": -1.66, "rough_electron_barriers_at_the_semiconductors_upper_and_lower_faces_from_the_field_in_its_middle_eV": [0.9, -0.33], "k_mesh": [4, 4, 1], "largest_force_eV_per_angstrom": 0.048, "relaxation_settled": true, "thickest_mixed_layer_angstrom": 5.7, "contact_atoms": 38, "contact_atoms_over_3.6_angstrom_from_the_semiconductors": 9, "structure_from_the_learned_potential": {"lattice_angstrom": [[4.174, 8.349, 0.0], [-8.349, 4.174, 0.0], [1.881, -2.199, 38.043]], "species": ["Mg", "Mg", "Mg", "Mg", "Mg", "P", "P", "Mg", "Mg", "La", "La", "P", "P", "Mg", "La", "P", "P", "La", "La", "In", "In", "In", "In", "In", "P", "P", "P", "P", "P", "In", "In", "In", "In", "In", "P", "P", "P", "P", "P", "In", "In", "In", "In", "In", "P", "P", "P", "P", "P", "In", "In", "In", "In", "In", "P", "P", "P", "P", "P", "In", "In", "In", "In", "In", "P", "P", "P", "P", "P", "In", "In", "In", "In", "In", "P", "P", "P", "P", "P", "In", "In", "In", "In", "In", "P", "P", "P", "P", "P", "In", "In", "Mg", "In", "La", "P", "P", "Mg", "La", "In", "La", "In", "Mg", "P", "La", "P", "P", "P", "Mg", "Mg", "Mg", "Mg", "La", "La", "Mg", "Mg", "Mg", "Mg", "La", "La", "Mg", "Mg", "Mg", "Mg", "La", "La"], "cartesian_positions_angstrom": [[-0.482, 2.526, -16.402], [-3.956, 11.762, -16.223], [-2.808, 8.88, -15.776], [0.758, 7.881, -15.697], [-1.348, 5.397, -15.562], [0.963, 3.911, -14.742], [0.024, 10.002, -14.342], [2.698, 5.801, -14.236], [-2.307, 11.209, -13.672], [-4.973, 6.468, -14.0], [-1.214, 0.904, -13.567], [-3.638, 8.973, -13.15], [-2.228, 5.464, -12.932], [-3.493, 3.339, -12.618], [-1.046, 8.15, -12.312], [-7.008, 5.061, -12.295], [1.694, 6.999, -12.314], [0.258, 4.166, -11.949], [-4.222, 10.724, -10.687], [-2.106, 1.984, -10.454], [-5.66, 6.054, -10.298], [-2.834, 6.033, -10.322], [-0.988, 10.735, -10.353], [0.685, 6.549, -9.863], [-2.163, 8.46, -9.212], [2.064, 4.24, -9.194], [-6.29, 4.089, -8.779], [-2.072, 4.065, -8.864], [2.17, 8.366, -8.79], [-0.119, 8.392, -7.416], [-4.149, 4.141, -7.31], [-4.209, 8.355, -7.546], [0.005, -0.023, -7.213], [0.054, 4.203, -7.449], [-4.184, 2.061, -5.879], [-4.172, 6.311, -5.966], [-4.178, 10.344, -5.911], [0.02, 2.141, -5.917], [-0.005, 6.276, -5.948], [2.087, 6.262, -4.428], [-2.087, 2.087, -4.428], [-2.087, 6.262, -4.428], [-2.087, 10.436, -4.428], [-6.262, 6.262, -4.428], [2.087, 8.349, -2.952], [-2.087, 4.174, -2.952], [-2.087, 8.349, -2.952], [-6.262, 4.174, -2.952], [2.087, 4.174, -2.952], [-4.174, 8.349, -1.476], [0.0, 0.0, -1.476], [0.0, 4.174, -1.476], [0.0, 8.349, -1.476], [-4.174, 4.174, -1.476], [-4.174, 10.436, 0.0], [0.0, 2.087, 0.0], [0.0, 6.262, 0.0], [-4.174, 2.087, 0.0], [-4.174, 6.262, 0.0], [-2.087, 6.262, 1.476], [-2.087, 10.436, 1.476], [-6.262, 6.262, 1.476], [2.087, 6.262, 1.476], [-2.087, 2.087, 1.476], [-2.087, 8.349, 2.952], [-6.262, 4.174, 2.952], [2.087, 4.174, 2.952], [2.087, 8.349, 2.952], [-2.087, 4.174, 2.952], [0.0, 4.174, 4.428], [0.0, 8.349, 4.428], [-4.174, 4.174, 4.428], [-4.174, 8.349, 4.428], [0.0, 0.0, 4.428], [-0.009, 6.256, 5.891], [-4.19, 2.108, 5.912], [-4.198, 6.246, 5.875], [-4.148, 10.444, 5.924], [0.02, 2.082, 5.893], [-6.254, 6.154, 7.392], [2.08, 6.215, 7.375], [-2.076, 2.092, 7.353], [-2.123, 6.34, 7.337], [-2.07, 10.55, 7.464], [2.084, 8.328, 8.785], [-2.082, 8.406, 8.811], [-2.187, 4.24, 8.791], [-6.227, 8.215, 8.84], [-6.293, 4.261, 9.131], [-0.12, 3.845, 10.141], [-4.136, 8.936, 10.266], [-4.102, 4.114, 10.408], [-4.329, 12.131, 10.475], [0.031, 7.92, 10.724], [1.168, 5.484, 11.82], [-3.915, 2.144, 12.052], [-1.43, 1.909, 12.15], [-6.54, 6.483, 12.144], [-3.118, 6.87, 12.253], [-4.83, 10.065, 13.362], [-1.478, 9.447, 13.685], [-0.677, 5.536, 13.425], [-6.853, 3.937, 14.126], [-3.75, 4.104, 14.225], [-4.728, 7.19, 14.323], [-0.574, 3.044, 14.319], [2.296, 6.521, 15.918], [-0.791, 0.716, 15.563], [-6.507, 6.087, 15.688], [-2.561, 7.278, 15.631], [0.228, 8.311, 15.894], [-0.206, 4.767, 16.683], [-2.492, 10.952, 16.64], [-3.994, 5.281, 17.702], [2.184, 7.646, 18.18], [-5.081, 8.472, 17.412], [-2.963, 2.245, 17.798], [-1.484, 7.888, 18.947], [0.578, 1.85, 18.909], [-5.011, 3.221, 19.806], [1.01, 5.311, 19.936], [-4.027, 10.624, 19.857], [-1.957, 4.34, 20.189], [1.712, 9.112, 21.208], [-4.699, 7.003, 20.669]]}, "structure_relaxed_in_r2scan": {"lattice_angstrom": [[4.174, 8.349, 0.0], [-8.349, 4.174, 0.0], [1.825, -2.201, 38.114]], "species": ["Mg", "Mg", "Mg", "Mg", "Mg", "P", "P", "Mg", "Mg", "La", "La", "P", "P", "Mg", "La", "P", "P", "La", "La", "In", "In", "In", "In", "In", "P", "P", "P", "P", "P", "In", "In", "In", "In", "In", "P", "P", "P", "P", "P", "In", "In", "In", "In", "In", "P", "P", "P", "P", "P", "In", "In", "In", "In", "In", "P", "P", "P", "P", "P", "In", "In", "In", "In", "In", "P", "P", "P", "P", "P", "In", "In", "In", "In", "In", "P", "P", "P", "P", "P", "In", "In", "In", "In", "In", "P", "P", "P", "P", "P", "In", "In", "Mg", "In", "La", "P", "P", "Mg", "La", "In", "La", "In", "Mg", "P", "La", "P", "P", "P", "Mg", "Mg", "Mg", "Mg", "La", "La", "Mg", "Mg", "Mg", "Mg", "La", "La", "Mg", "Mg", "Mg", "Mg", "La", "La"], "cartesian_positions_angstrom": [[-0.383, 2.579, -16.408], [-3.888, 11.803, -16.211], [-2.726, 8.874, -15.777], [0.7, 7.98, -15.686], [-1.334, 5.47, -15.56], [0.971, 4.044, -14.796], [-0.007, 10.125, -14.313], [2.737, 5.867, -14.306], [-2.356, 11.212, -13.582], [-4.985, 6.479, -14.174], [-1.237, 0.938, -13.574], [-3.682, 8.938, -13.16], [-2.259, 5.474, -12.907], [-3.5, 3.371, -12.535], [-1.055, 8.16, -12.373], [-6.943, 5.2, -12.361], [1.691, 6.996, -12.347], [0.276, 4.171, -12.003], [-4.314, 10.633, -10.672], [-2.187, 1.98, -10.415], [-5.682, 6.042, -10.247], [-2.854, 6.055, -10.285], [-1.103, 10.682, -10.4], [0.628, 6.538, -9.88], [-2.094, 8.413, -9.158], [2.077, 4.251, -9.186], [-6.268, 4.049, -8.748], [-2.082, 4.07, -8.838], [2.138, 8.342, -8.791], [-0.084, 8.374, -7.383], [-4.138, 4.143, -7.3], [-4.181, 8.371, -7.542], [0.005, -0.025, -7.24], [0.062, 4.181, -7.461], [-4.184, 2.059, -5.873], [-4.175, 6.318, -5.962], [-4.18, 10.36, -5.907], [0.017, 2.126, -5.918], [0.002, 6.25, -5.939], [2.087, 6.262, -4.428], [-2.087, 2.087, -4.428], [-2.087, 6.262, -4.428], [-2.087, 10.436, -4.428], [-6.262, 6.262, -4.428], [2.087, 8.349, -2.952], [-2.087, 4.174, -2.952], [-2.087, 8.349, -2.952], [-6.262, 4.174, -2.952], [2.087, 4.174, -2.952], [-4.174, 8.349, -1.476], [0.0, 0.0, -1.476], [0.0, 4.174, -1.476], [0.0, 8.349, -1.476], [-4.174, 4.174, -1.476], [-4.174, 10.436, 0.0], [0.0, 2.087, 0.0], [0.0, 6.262, 0.0], [-4.174, 2.087, 0.0], [-4.174, 6.262, 0.0], [-2.087, 6.262, 1.476], [-2.087, 10.436, 1.476], [-6.262, 6.262, 1.476], [2.087, 6.262, 1.476], [-2.087, 2.087, 1.476], [-2.087, 8.349, 2.952], [-6.262, 4.174, 2.952], [2.087, 4.174, 2.952], [2.087, 8.349, 2.952], [-2.087, 4.174, 2.952], [0.0, 4.174, 4.428], [0.0, 8.349, 4.428], [-4.174, 4.174, 4.428], [-4.174, 8.349, 4.428], [0.0, 0.0, 4.428], [-0.014, 6.262, 5.876], [-4.18, 2.107, 5.908], [-4.201, 6.249, 5.86], [-4.144, 10.446, 5.912], [0.019, 2.084, 5.882], [-6.25, 6.181, 7.386], [2.076, 6.249, 7.354], [-2.064, 2.114, 7.363], [-2.127, 6.344, 7.326], [-2.065, 10.541, 7.462], [2.089, 8.349, 8.795], [-2.095, 8.398, 8.814], [-2.137, 4.26, 8.792], [-6.23, 8.271, 8.789], [-6.334, 4.258, 9.086], [-0.068, 3.823, 10.149], [-4.168, 8.931, 10.266], [-4.133, 3.972, 10.244], [-4.326, 12.078, 10.501], [0.03, 7.897, 10.689], [1.18, 5.476, 11.848], [-3.96, 2.155, 12.004], [-1.48, 1.888, 12.033], [-6.598, 6.451, 12.287], [-3.13, 6.918, 12.305], [-4.837, 10.045, 13.401], [-1.452, 9.43, 13.702], [-0.69, 5.506, 13.417], [-6.785, 3.856, 14.213], [-3.717, 4.02, 14.244], [-4.724, 7.166, 14.432], [-0.684, 3.002, 14.246], [2.283, 6.494, 15.968], [-0.814, 0.774, 15.646], [-6.423, 5.946, 15.815], [-2.55, 7.271, 15.696], [0.246, 8.272, 15.96], [-0.16, 4.606, 16.675], [-2.482, 10.887, 16.702], [-3.948, 5.23, 17.76], [2.224, 7.673, 18.208], [-5.06, 8.462, 17.352], [-2.965, 2.233, 17.807], [-1.526, 7.856, 19.049], [0.629, 1.944, 18.928], [-5.004, 3.23, 19.872], [0.985, 5.374, 19.987], [-4.038, 10.691, 19.984], [-1.964, 4.355, 20.195], [1.693, 9.143, 21.228], [-4.719, 7.115, 20.644]]}}], "notes_on_the_results": {"notes": ["in cells 1, 2 and 3 the two interfaces together are rich in the semiconductor's anions, as the search could choose among a face's endings and add atoms; a real contact with fewer to draw on could have another barrier", "at electron barriers under 0.09 eV the Fermi level is inside r²SCAN's own conduction band, whose electrons may hold the barrier up", "in all of its cells the two crystals have mixed, so the interface isn't abrupt: the barrier there is that of the mixed layer found, and not of the contact's own crystal and face, and the interface energy includes the heat of that reaction, as far as this thin cell and short search let it go", "the search could add or remove atoms at the chemical potentials given, as if from a reservoir, and the interface energy includes what that gained; had the two crystals been their only source, with pure elements left over, the same cells would give −1.29 J/m², or less if those elements reacted in turn"]}, "run_times": ["structure search with the learned potential PET-MAD, 3 runs (104 to 159 atoms): 502 to 837 s each on 16 vCPUs (AMD EPYC).", "r²SCAN relaxation in our DFT code, 3 runs (104 to 159 atoms): 135 to 329 s each on 16 vCPUs (AMD EPYC).", "r²SCAN single point in our DFT code (159 atoms): 1,687 s on 16 vCPUs (Intel Xeon).", "r²SCAN single point in our DFT code, 2 runs (104 to 125 atoms): 181 to 250 s each on 16 vCPUs (AMD EPYC, Intel Xeon)."]}